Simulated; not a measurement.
{"material": "amorphous Hf₇₁Al₁₉Zr₁₀ oxide", "nominal_atomic_percent": {"Al": 6.54, "Hf": 24.44, "O": 65.58, "Zr": 3.44}, "how_its_cells_were_made": "The learned potential PET-MAD-S 1.6 cooled 6 melts of about 99 atoms (starting temperature 4000 to 4400 K) at 88 to 97 K/ps, with its pressure corrected to DFT's, to 45% of their starting temperature, and then to 300 K in a few ps. VASP, in r²SCAN+rVV10 without spin, then relaxed each glass's atoms and volume at 0 K. Springs kept the hot anions from pairing. So fast a quench leaves more disorder than a real glass has, and the composition may really crystallise or unmix.", "cell": "Number 4 of 6. One cell's values scatter about the glass's.", "atoms_in_the_cell": {"Al": 6, "Hf": 25, "O": 67, "Zr": 4}, "structure": {"method": "A learned potential's quench, last relaxed in r²SCAN+rVV10 by our DFT code.", "cubic_cell_side_angstrom": 10.604, "positions_angstrom": {"Al": [[0.06, 4.74, 5.36], [5.78, 3.02, 8.07], [5.98, 5.77, 8.05], [1.82, 1.15, 10.23], [0.95, 5.07, 8.14], [2.2, 2.42, 3.62]], "Hf": [[5.2, 3.13, 4.64], [3.45, 10.02, 2.06], [10.54, 7.79, 9.82], [7.88, 9.6, 0.31], [1.45, 7.51, 4.18], [7.28, 8.42, 7.92], [2.03, 9.46, 7.18], [9.07, 8.79, 5.12], [8.69, 4.97, 8.25], [5.96, 8.04, 2.55], [4.47, 2.3, 1.11], [10.32, 1.58, 5.19], [8.41, 3.82, 3.04], [4.87, 8.82, 5.54], [9.14, 2.22, 0.33], [7.24, 6.11, 5.09], [9.32, 6.97, 2.11], [3.37, 4.35, 9.47], [4.77, 0.03, 8.82], [2.71, 1.94, 7.01], [3.29, 5.79, 6.44], [9.74, 0.25, 8.36], [7.68, 0.65, 3.21], [0.93, 4.79, 1.13], [3.47, 7.52, 10.13]], "O": [[5.66, 7.22, 7.01], [0.58, 6.14, 2.72], [6.74, 9.94, 1.98], [4.12, 4.92, 4.86], [0.96, 1.15, 3.54], [8.33, 7.39, 6.33], [10.15, 6.14, 0.42], [3.15, 6.94, 3.4], [8.85, 8.86, 9.22], [7.26, 5.1, 6.8], [10.21, 4.35, 7.03], [2.22, 3.94, 7.35], [1.98, 9.24, 3.16], [4.67, 9.43, 3.61], [5.66, 7.27, 4.47], [1.37, 5.91, 5.59], [8.62, 2.26, 4.32], [1.68, 7.98, 0.06], [4.37, 8.46, 1.09], [3.6, 0.0, 6.5], [10.3, 6.34, 8.44], [0.57, 8.76, 5.78], [4.98, 6.23, 9.6], [6.31, 9.35, 9.53], [0.94, 0.84, 6.76], [10.12, 3.39, 1.75], [2.75, 2.61, 0.12], [7.51, 2.4, 1.8], [7.27, 9.86, 4.78], [6.33, 1.28, 8.27], [3.45, 1.37, 2.62], [4.56, 0.48, 0.24], [1.68, 0.05, 1.0], [9.53, 10.58, 4.14], [9.01, 3.74, 9.74], [10.25, 8.31, 3.46], [3.59, 8.85, 8.62], [6.71, 4.24, 8.99], [9.23, 5.25, 4.42], [8.54, 9.83, 6.97], [3.28, 2.36, 5.1], [8.34, 0.7, 9.77], [0.75, 3.23, 4.81], [7.36, 7.62, 0.94], [9.0, 1.58, 6.88], [9.75, 8.69, 1.0], [4.14, 2.42, 8.45], [8.04, 5.27, 1.7], [2.51, 6.17, 8.42], [5.94, 9.79, 6.99], [0.15, 1.47, 9.79], [7.92, 7.53, 3.59], [0.57, 9.38, 8.55], [2.21, 3.88, 2.6], [5.02, 3.95, 0.13], [2.57, 0.57, 8.73], [9.15, 0.44, 1.61], [2.91, 5.58, 0.66], [6.15, 2.77, 6.37], [6.14, 1.37, 4.3], [4.62, 4.7, 7.62], [6.78, 4.41, 4.12], [7.46, 6.56, 8.99], [4.88, 3.5, 2.7], [5.46, 6.15, 1.86], [3.09, 7.91, 5.99], [1.24, 4.35, 9.74]], "Zr": [[3.77, 5.28, 2.64], [6.58, 5.57, 0.25], [7.09, 0.89, 6.32], [0.25, 10.13, 2.44]]}}, "density": {"method": "The volume that VASP's r²SCAN+rVV10 gave after the learned potential's quench.", "known_error": "It was 4% from the measured density (root mean square) in 45 oxide glasses and dense films.", "g_per_cm3": 8.44}, "thermal_conductivity": {"method": "Calculated by the harmonic theory of Allen and Feldman, in r²SCAN+rVV10 without spin, by our plane-wave PAW DFT code. That relaxed the cell's atoms again at its volume, to 0.003 eV/Å, and found its force constants by perturbation theory, at 500 eV and Γ. They were interpolated to 4×4×4 wavevectors, with the long-ranged forces of the Born charges. A mode's diffusivity sums its couplings to the others by the heat flux, and we gave that sum's delta function a Gaussian's standard deviation of 1.2 meV, which is four spacings of the lower half of the modes. The modes have Bose–Einstein statistics, and the structure is frozen at every temperature. Anharmonicity, the long free paths of sound waves, any electrons' heat and a film's interfaces are left out.", "known_error": "It usually reads low, and it failed its check on films. For about 55 bulk oxide glasses at room temperature, it gave a median 0.8 of the measured value, and 0.65 to 1.1 for eight in ten. About a quarter of those were measured as diffusivities, which we multiplied by our own heat capacities. For 19 oxide and nitride films the median was 0.8 too, but that range was 0.5 to 1.6, and it predicted the changes between one laboratory's films no better than assuming none. In–Zn and In–Ga–Zn oxides read 0.45 to 0.75, and no oxide of Hf or Zr could be checked. Other temperatures are nearly unchecked, and the cold values can be much lower still, as Si₃N₄'s was at 100 K.", "at_300_k_w_per_m_k": 0.917, "along_x_y_and_z_at_300_k_w_per_m_k": [0.905, 0.91, 0.935], "by_temperature_w_per_m_k": {"100 K": 0.414, "150 K": 0.594, "200 K": 0.736, "250 K": 0.841, "300 K": 0.917, "400 K": 1.01, "500 K": 1.07, "600 K": 1.1}}, "dielectric_response": {"method": "Perturbation theory in r²SCAN+rVV10 by our DFT code, on a shifted 2×2×2 mesh, with the ions' part from the harmonic modes at Γ. One soft mode can dominate that part in a cell.", "known_error": "These weren't themselves checked against measurements. In 356 oxide cells both constants were a median 2% above those of a method in VASP, whose static constant erred by about 25% against measured oxides. That one was 1.6 to 1.8 times too high for five of nine films with much La or Zr, and only 0.4 to 0.6 of the four highest measured constants, those of Nb₂O₅, SrTa₂O₆, LaLuO₃ and a bismuth borate.", "electronic_dielectric_constant": 4.33, "static_dielectric_constant": 21.8, "mean_born_charges_e": {"Al": 3.06, "Hf": 5.03, "O": -2.46, "Zr": 5.12}}, "run_times": ["r²SCAN+rVV10 relaxation, perturbation theory with a field and Allen–Feldman sums in our DFT code (102 atoms): 775 s on 16 vCPUs (AMD EPYC)."]}